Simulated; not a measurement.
{"material": "amorphous SiO₂/largely crystalline HfO₂ with an oxide layer of 75% Al and 25% Ti", "family": "dipole layers between amorphous silica and largely crystalline hafnia", "design": {"dopant": "Al", "codopant": "Ti", "share": 25}, "added_cations_1e14_per_cm2": {"Al": 5.44, "Ti": 1.81}, "method": "Learned potentials made this structure. NEP89 quenched the two films, and PET-MAD relaxed them, and then, with every mass set to 25 u, melted the middle of the stack at 5000 K, held it at 3200 K for 4.5 ps, cooled it to 1400 K in 9 ps and then to 100 K, and relaxed it. r²SCAN at 500 eV (PAW, Γ point, dipole correction) then relaxed it for up to 12 steps, towards 0.12 eV/Å. Atoms tagged 0 stayed where the potentials put them, and those tagged 2 moved as one body. The undoped stacks' and crystalline oxides' values were calculated beforehand in the DFT code, with the same PAW files. A threshold shift is the vacuum step of a blank, which is the same stack with a layer of HfO₂, less this stack's.", "check_against_measurements": "This method missed its check: for six elements, differences between mean shifts were 0.32 V off, where 0.25 was allowed and predicting no change gives 0.44. That supports a large change's direction, and not its size. The other quantities are unchecked. Measured with Al alone, in other stacks: +40 mV for each 10¹⁴/cm² (Suarez-Segovia et al., IEEE Electron Device Letters), and +0.12 V for 0.56 nm of its oxide (Zheng et al., IEEE Transactions on Electron Devices, 2022). Measured with Ti alone, in other stacks: about +0.25 V for 1 nm of its oxide (Maeng et al., Applied Physics Letters 96, 082905, 2010).", "limits": "There is no silicon channel, gate metal or fixed charge, and the layer was put at the interface by hand. The potentials have no explicit long-range electrostatics. PET-MAD's energies favour large dipoles more than r²SCAN's do, so it probably exaggerates differences between layers. The slab's free faces can set its gap. The melt's height is fixed by an assumed volume for each oxide, which the added thickness mostly repeats.", "note": "This is one small glass. Its step scatters from glass to glass by 0.6 to 1.2 V, depending on the layer, so only the mean of many is a prediction. A state's shares are as the DFT code divides it among the atoms, and another division would give other shares.", "zero_of_the_shifts": "The blank only adds HfO₂ to HfO₂, which should shift nothing, yet its vacuum step lies 0.26 ± 0.05 V from that of the stack with no layer, for an unknown cause. So the zero of these shifts is unsure by about that much, and those from the blank were mostly more negative than the measured ones.", "threshold_shift_of_all_cells_V": {"mean": 0.167, "standard_error": 0.069, "cells": 128, "mean_from_the_stack_with_no_layer": 0.431}, "r2SCAN": {"vacuum_step_hafnia_less_silica_eV": -2.364, "slab_gap_eV": 3.299, "highest_filled_state_shares": {"Si": 0.04, "O": 0.96, "Hf": 0.0, "Al": 0.0, "Ti": 0.0}, "lowest_empty_state_shares": {"Si": 0.0, "O": 0.21, "Hf": 0.04, "Al": 0.0, "Ti": 0.74}, "threshold_shift_V": 0.856, "largest_force_left_eV_per_angstrom": 0.101, "dopants": {"Al": {"effective_coordination_number": 4.44, "oxygen_bond_angstrom": 1.817, "share_of_its_oxygens_on_Si": 0.27, "share_of_its_oxygens_on_Hf": 0.68}, "Ti": {"effective_coordination_number": 4.33, "oxygen_bond_angstrom": 1.876, "share_of_its_oxygens_on_Si": 0.0, "share_of_its_oxygens_on_Hf": 0.75}}, "Si_O_Si_bridges": 42, "oxygens_on_one_Si": 12, "O_O_bonds": 0}, "structure_from_the_learned_potentials": {"cell_angstrom": [10.5, 10.5, 29.0], "elements": "Si O O O O O O Si O Si O O Si O Si Si O O O O O O O Si O Si Si Si O Si O O Si O Si O O O Si Si O O O O O O Si Si O O O O O O Si Si O O O O O Si Si O O O O Si O Si O Si O Hf Hf O Hf Hf Hf O O Hf Hf O O Hf Hf O Hf O O O O O O O Hf O Hf Hf O O O Hf O O O O O O Hf O O Hf O O O Hf O O O Hf O O O Hf O Hf O O O O O O O Hf Hf O Hf Hf O O O O O Al O Al O O Al O O O Ti O Al Al O Al O Ti O O O", "tags": "000101010101000101100110101010011100000101101001111000110010110010111110122221212221221211212122211112212211221111111222222112211121212112212111111111111111111111111", "positions_angstrom": [[4.192, 7.309, 6.477], [10.113, 2.678, 7.153], [5.676, 0.878, 5.355], [3.704, 4.057, 12.894], [7.445, 2.252, 6.861], [7.184, 6.971, 12.153], [2.158, 2.069, 6.632], [5.736, 7.676, 12.194], [2.629, 6.923, 6.25], [0.59, 3.488, 14.373], [1.363, 6.406, 8.578], [2.984, 9.283, 12.495], [7.486, 5.762, 8.812], [6.693, 7.176, 8.698], [5.198, 10.013, 6.174], [9.249, 0.328, 9.84], [8.448, 8.192, 6.611], [7.589, 5.191, 10.297], [4.58, 6.605, 12.621], [10.499, 6.681, 6.21], [5.989, 3.708, 5.487], [2.179, 2.364, 11.25], [2.342, 7.892, 10.419], [3.377, 1.341, 7.427], [3.756, 1.325, 15.543], [1.363, 6.176, 6.95], [9.361, 1.645, 15.742], [5.959, 2.256, 6.238], [5.836, 8.894, 13.304], [1.162, 3.162, 7.313], [6.44, 9.789, 7.196], [9.642, 6.074, 11.659], [2.442, 6.379, 9.851], [0.372, 9.111, 11.536], [8.837, 1.728, 7.458], [5.156, 6.067, 6.118], [8.263, 9.516, 9.014], [6.666, 4.734, 7.858], [5.213, 7.354, 9.315], [0.667, 5.798, 12.145], [4.788, 8.552, 5.571], [4.409, 4.196, 16.824], [4.087, 6.091, 9.778], [4.737, 2.256, 7.338], [8.978, 0.184, 11.456], [1.644, 3.34, 8.869], [6.424, 5.077, 6.264], [9.823, 9.778, 12.575], [9.558, 4.505, 17.987], [6.144, 9.503, 18.318], [0.915, 4.128, 15.853], [8.926, 6.031, 8.128], [8.643, 1.626, 9.066], [3.774, 10.405, 6.844], [2.941, 2.596, 12.691], [8.076, 5.669, 11.777], [4.245, 7.67, 8.075], [7.83, 5.786, 5.763], [5.39, 8.21, 10.684], [1.404, 4.589, 6.627], [0.538, 9.436, 17.01], [1.818, 8.411, 11.848], [8.938, 6.659, 6.618], [8.978, 0.225, 6.846], [0.375, 1.574, 16.448], [2.813, 1.052, 8.925], [1.676, 5.391, 10.929], [1.698, 1.897, 9.769], [0.539, 4.671, 13.286], [4.172, 5.425, 13.658], [8.672, 8.965, 13.435], [8.029, 9.513, 7.403], [5.82, 6.914, 17.507], [9.548, 1.558, 23.218], [4.3, 9.391, 22.117], [0.801, 7.952, 23.641], [6.049, 1.556, 23.219], [2.108, 0.333, 16.352], [9.548, 6.807, 23.217], [4.319, 6.963, 19.779], [2.55, 8.274, 21.825], [7.798, 9.394, 22.12], [2.549, 6.804, 23.214], [4.258, 4.407, 19.751], [0.796, 5.511, 23.584], [0.799, 4.14, 22.116], [0.684, 3.21, 18.016], [7.794, 5.514, 23.59], [4.328, 8.347, 18.365], [0.775, 7.058, 19.634], [7.8, 2.706, 23.644], [7.843, 4.581, 20.11], [6.049, 3.026, 21.829], [6.387, 2.685, 14.787], [7.8, 7.955, 23.645], [4.298, 7.952, 23.643], [7.797, 4.144, 22.118], [5.924, 10.43, 15.17], [7.747, 8.256, 17.912], [5.884, 0.698, 19.481], [9.061, 9.577, 18.956], [2.549, 3.024, 21.823], [4.297, 2.703, 23.643], [1.85, 5.993, 16.189], [7.794, 0.265, 23.593], [9.537, 0.305, 21.633], [4.191, 1.78, 19.846], [3.055, 10.021, 17.914], [0.801, 2.702, 23.642], [2.544, 0.3, 21.632], [2.441, 5.926, 19.518], [7.627, 7.051, 19.574], [2.77, 7.158, 17.687], [4.109, 10.158, 13.852], [2.509, 2.094, 17.968], [1.007, 9.647, 19.937], [8.463, 2.343, 16.887], [0.799, 9.39, 22.116], [9.548, 8.279, 21.829], [6.044, 0.304, 21.633], [0.796, 0.262, 23.586], [4.299, 4.142, 22.116], [2.546, 5.55, 21.631], [6.531, 4.447, 18.018], [7.738, 1.25, 19.75], [6.049, 6.804, 23.217], [6.043, 5.553, 21.631], [6.134, 5.678, 19.552], [4.226, 9.679, 20.014], [0.746, 4.422, 19.968], [4.299, 0.261, 23.588], [7.555, 4.941, 15.866], [6.05, 8.277, 21.829], [5.512, 1.854, 17.732], [9.536, 5.554, 21.632], [10.031, 8.816, 15.347], [2.493, 0.595, 19.567], [9.548, 3.028, 21.829], [2.549, 1.555, 23.216], [9.508, 5.825, 19.534], [4.298, 5.51, 23.587], [9.546, 7.304, 17.96], [1.345, 7.135, 12.766], [0.334, 1.629, 19.307], [0.375, 0.875, 9.773], [5.811, 5.315, 16.505], [3.072, 5.924, 14.716], [9.392, 0.665, 19.772], [8.673, 0.255, 15.329], [3.987, 1.396, 12.9], [7.33, 9.499, 14.545], [1.775, 2.5, 13.856], [7.985, 8.419, 15.886], [5.516, 5.265, 14.606], [5.516, 1.593, 15.856], [2.818, 9.462, 15.18], [7.006, 4.252, 14.328], [0.164, 8.621, 18.672], [7.788, 4.522, 12.846], [8.052, 3.973, 17.255], [0.422, 7.09, 15.462], [4.114, 3.173, 18.271], [2.101, 4.713, 17.94], [9.662, 2.689, 14.495], [0.29, 10.062, 13.893]]}, "structure_after_r2SCAN": {"cell_angstrom": [10.5, 10.5, 29.0], "elements": "Si O O O O O O Si O Si O O Si O Si Si O O O O O O O Si O Si Si Si O Si O O Si O Si O O O Si Si O O O O O O Si Si O O O O O O Si Si O O O O O Si Si O O O O Si O Si O Si O Hf Hf O Hf Hf Hf O O Hf Hf O O Hf Hf O Hf O O O O O O O Hf O Hf Hf O O O Hf O O O O O O Hf O O Hf O O O Hf O O O Hf O O O Hf O Hf O O O O O O O Hf Hf O Hf Hf O O O O O Al O Al O O Al O O O Ti O Al Al O Al O Ti O O O", "tags": "000101010101000101100110101010011100000101101001111000110010110010111110122221212221221211212122211112212211221111111222222112211121212112212111111111111111111111111", "positions_angstrom": [[4.192, 7.309, 6.477], [10.113, 2.678, 7.153], [5.676, 0.878, 5.355], [3.612, 4.044, 12.759], [7.445, 2.252, 6.861], [7.1, 6.93, 12.146], [2.158, 2.069, 6.632], [5.676, 7.672, 12.134], [2.629, 6.923, 6.25], [0.455, 3.444, 14.208], [1.363, 6.406, 8.578], [2.898, 9.329, 12.395], [7.486, 5.762, 8.812], [6.693, 7.176, 8.698], [5.198, 10.013, 6.174], [9.24, 0.323, 9.825], [8.448, 8.192, 6.611], [7.551, 5.166, 10.282], [4.459, 6.648, 12.492], [10.499, 6.681, 6.21], [5.989, 3.708, 5.487], [2.087, 2.328, 11.214], [2.31, 7.903, 10.364], [3.377, 1.341, 7.427], [3.53, 1.262, 15.377], [1.363, 6.176, 6.95], [9.151, 1.646, 15.539], [5.959, 2.256, 6.238], [5.771, 8.898, 13.232], [1.162, 3.162, 7.313], [6.44, 9.789, 7.196], [9.589, 6.127, 11.59], [2.451, 6.382, 9.827], [0.324, 9.162, 11.501], [8.837, 1.728, 7.458], [5.156, 6.067, 6.118], [8.263, 9.516, 9.014], [6.666, 4.734, 7.858], [5.213, 7.354, 9.315], [0.612, 5.817, 12.06], [4.788, 8.552, 5.571], [4.126, 4.35, 16.624], [4.096, 6.097, 9.784], [4.737, 2.256, 7.338], [8.971, 0.255, 11.452], [1.644, 3.34, 8.869], [6.424, 5.077, 6.264], [9.784, 9.812, 12.552], [9.289, 4.538, 17.796], [5.842, 9.613, 18.084], [0.743, 4.083, 15.696], [8.926, 6.031, 8.128], [8.643, 1.626, 9.066], [3.774, 10.405, 6.844], [2.87, 2.571, 12.615], [8.042, 5.669, 11.74], [4.245, 7.67, 8.075], [7.83, 5.786, 5.763], [5.379, 8.258, 10.646], [1.404, 4.589, 6.627], [0.308, 9.38, 16.809], [1.752, 8.425, 11.77], [8.938, 6.659, 6.618], [8.978, 0.225, 6.846], [0.127, 1.546, 16.29], [2.813, 1.052, 8.925], [1.671, 5.4, 10.899], [1.662, 1.873, 9.726], [0.461, 4.646, 13.152], [4.037, 5.436, 13.482], [8.604, 8.955, 13.328], [8.029, 9.513, 7.403], [5.56, 6.991, 17.292], [9.246, 1.698, 22.989], [3.999, 9.532, 21.888], [0.5, 8.093, 23.412], [5.748, 1.696, 22.99], [1.829, 0.233, 16.029], [9.246, 6.948, 22.988], [4.04, 7.107, 19.563], [2.248, 8.415, 21.596], [7.496, 9.534, 21.891], [2.248, 6.944, 22.985], [3.966, 4.544, 19.546], [0.494, 5.652, 23.355], [0.498, 4.281, 21.886], [0.419, 3.26, 17.782], [7.492, 5.654, 23.361], [4.03, 8.463, 18.127], [0.497, 7.174, 19.411], [7.499, 2.847, 23.415], [7.553, 4.692, 19.883], [5.748, 3.167, 21.6], [6.151, 2.743, 14.623], [7.499, 8.096, 23.416], [3.997, 8.093, 23.414], [7.496, 4.284, 21.889], [5.789, 10.487, 15.047], [7.437, 8.344, 17.731], [5.576, 0.808, 19.253], [8.78, 9.657, 18.728], [2.248, 3.164, 21.594], [3.996, 2.844, 23.414], [1.721, 5.946, 16.002], [7.493, 0.405, 23.364], [9.236, 0.445, 21.404], [3.896, 1.911, 19.63], [2.716, 10.101, 17.706], [0.5, 2.843, 23.413], [2.243, 0.44, 21.403], [2.166, 6.043, 19.307], [7.32, 7.166, 19.381], [2.519, 7.2, 17.47], [4.03, 10.138, 13.755], [2.245, 2.204, 17.767], [0.689, 9.766, 19.724], [8.224, 2.379, 16.647], [0.498, 9.531, 21.887], [9.246, 8.419, 21.6], [5.743, 0.444, 21.404], [0.494, 0.402, 23.356], [3.998, 4.282, 21.887], [2.244, 5.69, 21.402], [6.26, 4.513, 17.819], [7.448, 1.311, 19.504], [5.748, 6.945, 22.988], [5.742, 5.693, 21.402], [5.833, 5.787, 19.32], [3.936, 9.812, 19.78], [0.452, 4.558, 19.765], [3.998, 0.402, 23.359], [7.361, 4.985, 15.718], [5.749, 8.418, 21.6], [5.224, 1.97, 17.526], [9.235, 5.694, 21.403], [9.786, 8.638, 15.229], [2.178, 0.718, 19.33], [9.247, 3.169, 21.6], [2.248, 1.695, 22.987], [9.228, 5.9, 19.303], [3.997, 5.651, 23.358], [9.239, 7.369, 17.747], [1.266, 7.16, 12.693], [0.057, 1.722, 19.11], [0.364, 0.831, 9.708], [5.601, 5.387, 16.3], [2.914, 5.921, 14.51], [9.112, 0.746, 19.539], [8.452, 0.28, 15.099], [3.937, 1.393, 12.822], [7.204, 9.568, 14.393], [1.678, 2.464, 13.766], [7.747, 8.422, 15.711], [5.375, 5.3, 14.426], [5.283, 1.636, 15.679], [2.788, 9.33, 15.079], [6.86, 4.276, 14.19], [-0.124, 8.688, 18.476], [7.792, 4.511, 12.8], [7.786, 3.984, 17.093], [0.22, 6.952, 15.312], [3.8, 3.293, 18.062], [1.853, 4.758, 17.781], [9.528, 2.65, 14.282], [0.214, 10.028, 13.934]]}, "run_times": ["melt and quench of 2 cells with the learned potential PET-MAD, 64 runs (165 atoms): 2,324 to 6,083 s each on 4 vCPUs (AMD EPYC, Intel Xeon).", "r²SCAN relaxation, 128 runs (165 atoms): 109 to 715 s each on 16 vCPUs (AMD EPYC, Intel Xeon).", "HSE06 single point, 4 runs (165 atoms): 461 to 932 s each on 16 vCPUs (AMD EPYC, Intel Xeon)."]}